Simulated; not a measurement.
{"formula": "KBaPO4", "space_group": "Pnma", "property": "refractive index and optical absorption", "method": {"name": "r²SCAN by independent particles, moved to HSE06's gap, without excitons, local fields, phonons or spin–orbit coupling", "program": "dft", "known_error": "In our tests on 54 crystals with direct gaps over 1.2 eV, it missed the refractive index measured below the gap by 3% on average, while Abbe numbers were about a quarter too high, and absorption near the edge was often only half the measured."}, "notes": ["The onsets share the error of HSE06's gap. In our tests on 19 crystals other than halides to which it gave over 6 eV, HSE06 missed the measured gap, mostly an edge of absorption, by 0.65 eV on average, and was usually too narrow.", "The remaining notes are on the crystal's structure and ground state.", "The gap in r²SCAN is typically 20 to 30% too narrow, by our tests."], "values": {"refractive_index_at_long_wavelengths": 1.66, "electronic_permittivity": 2.74, "refractive_index_at_589_nm": 1.67, "birefringence_at_long_wavelengths": 0.008, "birefringence_at_589_nm": 0.008, "abbe_number": 69, "onset_of_direct_absorption_at_1_per_μm_eV": 7.33, "onset_above_band_gap_eV": 0.42, "onset_of_direct_absorption_at_10_per_μm_eV": 8.14, "direct_absorption_at_589_nm_per_μm": 0, "efficiency_of_an_ideal_solar_cell_0.5_μm_thick_by_direct_absorption_percent": 0.0}, "structure": {"cell": {"a": 7.713, "b": 5.661, "c": 10.004}, "sites": [["K", "4c", 0.1606, 0.25, 0.0853], ["Ba", "4c", 0.4902, 0.25, 0.8062], ["P", "4c", 0.2362, 0.25, 0.4178], ["O", "4c", 0.0354, 0.25, 0.4152], ["O", "4c", 0.3016, 0.25, 0.5645], ["O", "8d", 0.1966, 0.5261, 0.8467]], "relaxed_in": "r²SCAN", "starting_structure": "a measured one from the Crystallography Open Database"}, "ground_state": {"method": "r²SCAN", "program": "dft", "energy_above_hull_meV_per_atom": 0, "magnetic_order": "none"}, "notes_on_the_results": {"notes": ["Every transition is moved up by 1.00 eV, which makes the least direct gap 6.91 eV, as in HSE06. That is also its band gap.", "The transition across r²SCAN's least direct gap, at Γ, is forbidden or nearly so: its Kane energy 2|p|²/m is under 0.01 eV. The first transition at that point whose mean Kane energy is 1 eV or more lies 1.21 eV higher.", "Direct absorption that is under 1 per μm, but can still matter in a thick piece, begins at the least direct gap of 6.91 eV.", "Some polarisation reaches 1 per μm at 7.20 eV, and at 8.00 eV all of them do, a spread of 0.80 eV. By axis, it is first reached at 8.00 eV along a, 7.20 eV along b and 7.28 eV along c.", "Up to 14 eV, the mean ε₂, smoothed, has peaks of 2.1 at 8.5 eV and 3.7 at 10.5 eV."]}, "run_times": {"this_property": ["HSE06 single point with band energies (28 atoms, 18 k-points, bands at 7 k-points): 44 s on 16 vCPUs (AMD EPYC).", "r²SCAN single point with independent-particle optics, 2 runs (28 atoms, 54 k-points): 51 s (1 k-point for the optics, 81 empty bands) and 21 min (117 empty bands) on 4 vCPUs (AMD EPYC).", "Together these used 98 vCPU-minutes."]}}